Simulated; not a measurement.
{"formula": "Gd2GeO5", "space_group": "Pnma", "property": "surface energy and band edges", "of": {"face": "(2 1 0)", "termination": "3 O, with 2 O at 0.22 Å beneath it as cut"}, "method": {"name": "r²SCAN on a slab, with HSE06 for the band edges that are marked so", "program": "dft", "known_error": "Magnets with a gap are untested, and on ten faces of other crystals ionisation energies were on average 0.8 eV too low in r²SCAN and 0.4 eV off in HSE06, and up to 1.7 and 1.1 too low."}, "notes": ["The slab was started in the crystal's magnetic order, and no other was tried at the face.", "The moments are sizes, for each element's outermost atoms, however deep those lie. Each is within a sphere whose radius is about 0.4 of its atom's shortest bond, so a change in that bond at the face changes the value by that alone.", "The cut breaks 11.2 Gd–O (2.33 to 2.39 Å) and 2.8 Ge–O (1.95 Å) bonds per nm², for the two new faces together.", "The slab's atoms weren't shaken in DFT, so any distortion that orders the orbitals at the face may have been missed. In our tests with a U on six faces whose ions have a choice of orbitals, shaking lowered two surface energies, by 12 and 23%.", "The slab is bare and stoichiometric. A learned potential (PET-OMat, with Tb for Gd) chose its cut and starting positions, from which r²SCAN relaxed it, with its middle held. A reconstruction may have been missed.", "The remaining notes are on the crystal's structure and ground state.", "The gap in r²SCAN is typically 20 to 30% too narrow, by our tests.", "r²SCAN can choose the wrong magnetic order, or give one to a crystal that really has none."], "caution": "The crystal's structure or ground state is in some doubt; see the notes after the results.", "values": {"surface_energy_J_per_m2": 0.8, "ionisation_energy_eV": 6.24, "electron_affinity_eV": 2.29, "ionisation_energy_hse06_eV": 7.04, "electron_affinity_hse06_eV": 1.9, "gap_at_face_eV": 3.95, "tensile_surface_stress_averaged_over_directions_N_per_m": 2.1, "outer_atoms_move_out_from_slab_middle_A": {"O": {"least": -0.26, "greatest": 0.09}}, "moment_within_spheres_of_topmost_atoms_μB": {"Gd": 6.84}, "their_moment_within_spheres_in_the_crystal_μB": {"Gd": 6.87}}, "structure": {"cell": {"a": 10.435, "b": 3.758, "c": 11.086}, "sites": [["Gd", "4c", 0.1028, 0.25, 0.2181], ["Gd", "4c", 0.1368, 0.25, 0.5555], ["Ge", "4c", 0.1816, 0.25, 0.8754], ["O", "4c", 0.0186, 0.25, 0.841], ["O", "4c", 0.2232, 0.25, 0.033], ["O", "4c", 0.2652, 0.25, 0.7313], ["O", "4c", 0.268, 0.25, 0.3779], ["O", "4c", 0.4905, 0.25, 0.104]], "relaxed_in": "r²SCAN", "starting_structure": "a guess, made by putting other elements into another crystal's structure, and relaxing or resizing it with learned potentials", "slab": {"atoms": 192, "thickness_A": 18.3, "surface_cell": {"a": 11.09, "b": 12.86, "gamma": 90.0}}}, "ground_state": {"method": "r²SCAN", "program": "dft", "energy_above_hull_meV_per_atom": 7, "magnetic_order": "ferrimagnetic", "kind_of_order_is_decided_in_this_method": false}, "notes_on_the_results": {"notes": ["The remaining notes are on the crystal's structure and ground state.", "The crystal lies 7 meV per atom above another structure of this formula, one from the Materials Project in space group P2_1/c.", "The magnetic order is undecided, since the lowest states are too close to rank with confidence.", "The gap depends on the order: in r²SCAN and on the same k-points, another state, with opposed spins and no net moment, has a gap that is 0.06 eV wider."]}, "run_times": {"this_property": ["The learned potential PET-OMat, first guess at the structure, which DFT may not use (32 atoms): 9 s on 4 vCPUs (AMD EPYC).", "The learned potential PET-OMat, screening and relaxations of candidate slabs, 4 runs: from 1.9 min (at most 96 atoms, 1 face) to 8.2 min (at most 96 atoms, 9 faces) on 16 vCPUs, summing to 22 min.", "r²SCAN relaxation in a fixed cell, 6 runs (spin-polarised, cell with vacuum): from 47 s (32 atoms, 10 k-points, 6 steps) to 9.4 min (192 atoms, 4 k-points, 6 steps) on 16 vCPUs (AMD EPYC), summing to 23 min.", "r²SCAN single point, 14 runs (spin-polarised): from 27 s (32 atoms, 36 k-points) to 5.7 min (192 atoms, 4 k-points, cell with vacuum) on 16 vCPUs (AMD EPYC), summing to 23 min.", "r²SCAN single point, 2 runs (spin-polarised): 4.2 min (64 atoms, 288 k-points) and 15 min (128 atoms, 48 k-points, cell with vacuum) on 32 vCPUs.", "r²SCAN single point with band energies, 4 runs (spin-polarised): from 24 s (32 atoms, 24 k-points, bands at 1 k-point) to 20 min (192 atoms, 4 k-points, bands at 14 k-points, cell with vacuum) on 16 vCPUs (AMD EPYC), summing to 26 min.", "r²SCAN single point with band energies (32 atoms, 12 k-points, bands at 1 k-point, spin-polarised): 49 s on 4 vCPUs (AMD EPYC).", "HSE06 single point with band energies (32 atoms, 12 k-points, bands at 3 k-points, spin-polarised): 95 s on 16 vCPUs (AMD EPYC).", "HSE06 single point, 3 runs (spin-polarised, cell with vacuum): from 3.0 min (32 atoms, 8 k-points) to 7.8 min (128 atoms, 2 k-points) on 16 vCPUs (AMD EPYC), summing to 14 min.", "Together these used 39 vCPU-hours.", "These runs were for 4 cuts of its faces together."]}}